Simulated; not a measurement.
{"formula": "Mn3As2", "space_group": "Cmc2_1", "property": "Bader charges", "method": {"name": "r²SCAN, with Bader's analysis of the density", "program": "our DFT code", "known_error": "In our tests on over 100 crystals, our DFT code's and VASP's mean charges of an element differed by 0.01 e in the median, and by about 0.3 e at most, in perchlorates, where our DFT code's match a calculation with all the electrons."}, "notes": ["Sites are numbered by element in the order of the structure's list, and are given only where an element's atoms differ by 0.05 e or more.", "A Bader charge is not an oxidation state: in a salt it's usually smaller, and in an alloy it also counts how the atoms share the space.", "Our own script averages the atoms' charges, and gives any maximum of the density on a bond between two like atoms of a non-metal or metalloid to those atoms.", "Electrons between the atoms, as in an electride, count as an atom's unless the density has a maximum there.", "The remaining notes are on the crystal's structure and ground state.", "r²SCAN can give a metal moments that are too large, or that the real one lacks, and can choose the wrong order.", "r²SCAN's large moments on Mn made several metals' volumes over 5% too large in our tests."], "caution": "The crystal's structure or ground state is in some doubt; see the notes after the results.", "structure": {"cell": {"a": 3.764, "b": 13.748, "c": 13.254}, "sites": [["Mn", "4a", 0, 0.0321, 0], ["Mn", "4a", 0, 0.1004, 0.3307], ["Mn", "4a", 0, 0.1765, 0.5823], ["Mn", "4a", 0, 0.2316, 0.8727], ["Mn", "4a", 0, 0.3743, 0.6699], ["Mn", "4a", 0, 0.428, 0.3052], ["As", "4a", 0, 0.0102, 0.6868], ["As", "4a", 0, 0.2526, 0.2254], ["As", "4a", 0, 0.3399, 0.4846], ["As", "4a", 0, 0.4004, 0.9553]], "relaxed_in": "r²SCAN", "starting_structure": "a calculated one from the Materials Project"}, "values": {"mean_charges_e": {"Mn": 0.83, "As": -1.25}, "charges_of_unlike_sites_e": {"Mn1": 0.84, "Mn2": 0.64, "Mn3": 0.99, "Mn4": 0.85, "Mn5": 0.85, "Mn6": 0.84}, "mean_basin_volumes_Å3": {"Mn": 12.7, "As": 23.8}}, "ground_state": {"method": "r²SCAN", "program": "our DFT code", "energy_above_hull_meV_per_atom": 29, "magnetic_order": "antiferromagnetic"}, "notes_on_the_results": {"notes": ["The remaining notes are on the crystal's structure and ground state.", "The crystal lies 29 meV per atom above another structure of this formula, one from our own calculations in space group Ibam."]}, "run_times": {"this_property": ["Our DFT code, r²SCAN single point with Bader charges (40 atoms, 162 k-points, spin-polarised): 9.5 min on 16 vCPUs (AMD EPYC)."]}}